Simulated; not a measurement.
{"formula": "La2RhIr", "space_group": "Amm2", "property": "orbital make-up of the electronic states", "method": {"name": "r²SCAN, with Löwdin's projections of the states", "program": "our DFT code", "known_error": "In our tests on 61 crystals, our DFT code and VASP agreed within 0.05 eV on a centre and 1 point on a share nine times in ten, but another choice of orbitals often changes a share by 10 to 60% of itself, and typically moves a centre by 0.1 eV, or by 0.3 for an early metal's d and 0.7 for a metal's p."}, "notes": ["Our DFT code projects the states on free atoms' orbitals, made orthogonal by Löwdin's method, and our own script averages over energy, so counts and shares are approximate.", "A shell's centre is the mean energy of the middle 80% of its filled states, over all its element's atoms, and its marks are the means around their 10% and 90% points. Its count includes its share of the bonds, so a formally empty shell has one too.", "Energies are from the Fermi level, and states are counted down to −12 eV, or −17 for La 5d. A shell may have gaps between its marks, so its centre is a mean and needn't be a level. Weight in a distant band can pull a mark far out, and the centre too.", "Densities of states are of both spins, and are converged to about 5%, except beside narrow peaks and in dips. Those at the Fermi level are averaged over about 0.1 eV, so beside a steep edge they take in its tail.", "The rest of the states lies in shells that aren't named, such as most elements' outer s, or in no orbital, as between the atoms. Most metals' empty p shells aren't projected on, so their neighbours' counts and shares take in part of that weight.", "The d shell of La is wide enough to take in part of the neighbours' states, so its weight in the filled states and at the Fermi level can be too high.", "The f shell of La is empty in the free atom, so its count is mixed in from other states, and its weight in the filled states and at the Fermi level depends much on the projection.", "These states are calculated without spin–orbit coupling, which would split Ir 5d."], "values": {"filled_shells": {"La 5d": {"electrons_per_atom": 2.1, "centre_eV": -2.17, "lower_mark_eV": -4.2, "upper_mark_eV": -0.6}, "La 4f": {"electrons_per_atom": 0.2, "centre_eV": -1.57, "lower_mark_eV": -3.0, "upper_mark_eV": -0.5}, "Rh 4d": {"electrons_per_atom": 8.4, "centre_eV": -1.95, "lower_mark_eV": -3.1, "upper_mark_eV": -0.8}, "Ir 5d": {"electrons_per_atom": 8.1, "centre_eV": -2.04, "lower_mark_eV": -3.2, "upper_mark_eV": -0.8}}, "states_at_the_fermi_level_per_eV_per_atom": 0.26, "mean_states_per_eV_per_atom_in_ranges_from_the_fermi_level": {"−1.5 to 0 eV": 1.38, "−0.3 to 0 eV": 0.45, "0 to 0.3 eV": 0.25, "0 to 1.5 eV": 0.6}, "shares_at_the_fermi_level_percent": {"La 5d": 41, "Rh 4d": 14, "Ir 5d": 14, "La 4f": 4, "the rest": 27}, "states_at_the_fermi_level_per_eV_per_atom_of_its_element": {"La 5d": 0.21, "La 4f": 0.023, "Rh 4d": 0.15, "Ir 5d": 0.14}}, "structure": {"cell": {"a": 4.173, "b": 4.007, "c": 11.369}, "sites": [["La", "2a", 0, 0, 0], ["La", "2b", 0.5, 0, 0.2799], ["Rh", "2a", 0, 0, 0.7267], ["Ir", "2b", 0.5, 0, 0.5552]], "relaxed_in": "r²SCAN", "starting_structure": "a calculated one from the Alexandria database"}, "ground_state": {"method": "r²SCAN", "program": "our DFT code", "energy_above_hull_meV_per_atom": 48, "magnetic_order": "none"}, "notes_on_the_results": {"notes": ["Within 1.5 eV of the Fermi level the density of states, per eV and atom and averaged over about 0.1 eV, is highest (2.13) at −1.25 eV. Within 1.5 eV of the Fermi level it is lowest (0.22) at +0.05 eV.", "The remaining notes are on the crystal's structure and ground state.", "Another structure of this formula, one from Alexandria in space group P2_1/m, lies 6 meV per atom below the crystal."]}, "run_times": {"this_property": ["Our DFT code, r²SCAN single point with density of states (4 atoms, 9×9×9 k-mesh, 4,624-point k-mesh for the density of states): 25 s on 16 vCPUs (AMD EPYC)."]}}